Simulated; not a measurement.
{"reaction": "SH2 → S + H2", "what": "Reductive elimination of H–H from sulfur dihydride, in the gas", "about": "Each species is calculated as one uncharged molecule in vacuum, in its lowest form found, whatever its form in a real solid, liquid or vapour. Molecules are chosen to fill series, and some have never been made.", "series": ["Reductive elimination of H–H from MH2, in the gas"], "method": {"program": "The DFT code, in Gaussian basis sets, with all electrons and scalar relativity (X2C).", "structures": "Shapes, conformers and spins were searched with the learned potential OrbMol-v2. The lowest few of each spin were then relaxed in PBE0-D3(BJ), which also gave the harmonic vibrations. That used x2c-TZVPPall on C and H, and the energies' basis on other atoms.", "energies": "Single points on those structures, each with a search for lower electronic states, in x2c-TZVPPall (quadruple zeta from K on) with added diffuse functions, and with no counterpoise correction. Open shells are unrestricted, and so is a singlet where that lowers it. Each species has the spin that is lowest in ωB97M-V, which is the main method. ωB97M(2) is a double hybrid.", "CCSD(T)": "On restricted Hartree–Fock orbitals, in x2c-TZVPPall, plus MP2's change on going to x2c-QZVPPall with added diffuse functions. Hf to Hg instead have cc-pwCVTZ-PP and cc-pwCVQZ-PP, with core potentials. The valence is correlated, with any shells just under it, and the rest is frozen. It isn't extrapolated to a complete basis.", "thermal_terms": "An ideal gas at 1 bar, of rigid rotors with PBE0-D3(BJ)'s unscaled harmonic vibrations. The entropy of modes under about 100 cm⁻¹ is damped by Grimme's formula. Only one conformer counts, so entropies and free energies of floppy molecules are rough. All the methods share these terms, and the spin–orbit shift.", "charges_and_bond_orders": "Intrinsic charges and spin populations come from the DFT code's own form of intrinsic atomic orbitals, and bond orders are Wiberg–Mayer indices in similar orbitals.", "spin_orbit_coupling": "Only degenerate radicals' first-order lowering is counted, from their PBE0 orbitals, or for a free atom from the DFT code's built-in PBE atom."}, "check_against_measurements": "This reaction counts as unchecked, as the check had too few cases like it. On 16 measured enthalpies of reductive elimination (of H2, CH4, SiH4 or a halogen, mostly from groups 13 and 14), ωB97M-V is off by a mean of 11 kJ/mol (3.7%), and passes the marks that were set beforehand.", "check_of_the_search": "Of 139 random reactions that were searched again, with 2.5 times the effort and other random starts, 0 of 263 species and 2 of 32 saddles came out over 4 kJ/mol lower. The largest fall in a barrier was 41 kJ/mol (13%). The reaction enthalpies moved by a mean of 0.1 kJ/mol (0.04%). That leaves out 1 whose repeat hadn't ended.", "products_less_reactants": {"enthalpy_at_298_K_kJ_per_mol": {"ωB97M-V": 308.5, "PBE0-D3(BJ)": 307.2, "r²SCAN-D4": 303.3, "ωB97M(2)": 301.0, "CCSD(T)": 291.2}, "agreement": "The 5 values agree on its sign. They span 17 kJ/mol, or 6% of ωB97M-V's.", "its_parts_kJ_per_mol": {"ωB97M-V electronic energy": 319.2, "spin–orbit shift": -2.5, "PBE0-D3(BJ) zero-point energy": -13.5, "heating to 298 K": 5.4}, "PBE0-D3(BJ)_entropy_at_298_K_J_per_mol_K": 92, "ωB97M-V_Gibbs_energy_at_1_bar_kJ_per_mol": {"298 K": 281, "500 K": 261, "700 K": 241}, "D3(BJ)_dispersion's_part_of_PBE0's_value_kJ_per_mol": 1.5}, "barrier": {"path": "One step, in the reactant's spin, in which a hydrogen moves from the centre to the ligand, which leaves. No other mechanism was searched, and one may be faster. No saddle in the product's spin was searched, nor the crossing to it, so the real rate may be higher or lower by powers of ten.", "no_result": "The learned potential OrbMol-v2 found a saddle point, but neither PBE0-D3(BJ) nor ωB97M-V gave one from it that joins these reactants and products. That doesn't show that there is none."}, "species": [{"species": "SH2", "name": "sulfur dihydride", "formula": "H2S", "spin": "singlet", "starts_relaxed": {"by the learned potential": 8, "by DFT, until clearly higher": 3}, "in_PBE0-D3(BJ)": {"bonds_to_the_centre": [{"ligand": "H", "count": 2, "distances_Å": {"S–H": 1.341}, "bond_order": 0.98, "relaxed_force_constant_N_per_m": 428, "ligand's_intrinsic_charge_e": 0.14}], "angles_degrees": {"H–S–H": [92]}, "centre's_charge_e": {"intrinsic": -0.27, "Bader": 0.08}, "dipole_moment_D": 1.01, "highest_filled_level_eV": -7.55, "orbital_gap_eV": 7.19, "zero_point_energy_kJ_per_mol": 39.9, "entropy_at_298_K_J_per_mol_K": 206, "atoms_Å": "S 0.000 0.000 0.000; H -1.318 -0.087 -0.229; H 0.234 -1.174 -0.604"}}, {"species": "S", "name": "sulfur atom", "formula": "S", "spin": "triplet", "⟨S²⟩_in_ωB97M-V": 2.003, "spins_tried": ["singlet", "triplet"], "electronic_energies_of_other_low_spins_over_this_one_kJ_per_mol": {"broken-symmetry singlet (a mixture of spins, with ⟨S²⟩ = 1.01 in ωB97M-V)": {"ωB97M-V": 44.8, "PBE0-D3(BJ)": 38.7, "r²SCAN-D4": 33.2, "ωB97M(2)": 51.6}}, "in_PBE0-D3(BJ)": {"centre's_intrinsic_spin_population": 2.0, "dipole_moment_D": 0.0, "highest_filled_level_eV": -7.4, "orbital_gap_eV": 3.05, "zero_point_energy_kJ_per_mol": 0.0, "entropy_at_298_K_J_per_mol_K": 168, "atoms_Å": "S 0.000 0.000 0.000"}}, {"species": "H2", "name": "hydrogen", "formula": "H2", "smiles": "[H][H]", "spin": "singlet"}], "run_times": ["search over shapes, conformers and spins, with the learned potential OrbMol-v2, 2 runs (2 to 3 atoms): 10 to 13 s each on 4 vCPUs (AMD EPYC).", "PBE0-D3(BJ) relaxations and vibrations, in the DFT code, 3 runs (1 to 3 atoms): 3 to 16 s each on 4 vCPUs (AMD EPYC).", "single points in four functionals, with PBE0's charges and bond orders, in the DFT code, 4 runs (1 to 3 atoms): 9 to 22 s each on 4 vCPUs (AMD EPYC).", "CCSD(T) in a triple-zeta basis, and MP2 in a quadruple-zeta one, in the DFT code, 3 runs (1 to 3 atoms): 3 to 6 s each on 4 vCPUs (AMD EPYC).", "search for the saddle point, with the learned potential OrbMol-v2 (3 atoms): 39 s on 4 vCPUs (AMD EPYC).", "PBE0-D3(BJ) saddle search and vibrations, in the DFT code (3 atoms): 108 s on 4 vCPUs (AMD EPYC).", "ωB97M-V saddle search, relaxations and vibrations, in the DFT code (3 atoms): 85 s on 4 vCPUs (AMD EPYC)."]}